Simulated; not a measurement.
{"material": "amorphous Al₃₉Hf₃₇Nb₂₄ oxide", "nominal_atomic_percent": {"Al": 13.33, "Hf": 12.65, "Nb": 8.21, "O": 65.81}, "how_its_cells_were_made": "The learned potential PET-MAD-S 1.6 cooled 6 melts of about 102 atoms (starting temperature 3900 to 4500 K) at 85 to 99 K/ps, with its pressure corrected to DFT's, to 45% of their starting temperature, and then to 300 K in a few ps. VASP, in r²SCAN+rVV10 without spin, then relaxed each glass's atoms and volume at 0 K. Springs kept the hot anions from pairing. So fast a quench leaves more disorder than a real glass has, and the composition may really crystallise or unmix.", "cells": 6, "density": {"method": "The volume that VASP's r²SCAN+rVV10 gave after the learned potential's quench.", "known_error": "It was 4% from the measured density (root mean square) in 45 oxide glasses and dense films.", "g_per_cm3": 6.2}, "thermal_conductivity": {"method": "Calculated by the harmonic theory of Allen and Feldman, in r²SCAN+rVV10 without spin, by our plane-wave PAW DFT code. That relaxed each cell's atoms again at its volume, to 0.003 eV/Å, and found its force constants by perturbation theory, at 500 eV and Γ. They were interpolated to 4×4×4 wavevectors, with the long-ranged forces of the Born charges. A mode's diffusivity sums its couplings to the others by the heat flux, and we gave that sum's delta function a Gaussian's standard deviation of 1.2 to 1.3 meV, which is four spacings of the lower half of the modes. The modes have Bose–Einstein statistics, and the structure is frozen at every temperature. Anharmonicity, the long free paths of sound waves, any electrons' heat and a film's interfaces are left out.", "known_error": "It usually reads low, and it failed its check on films. For about 55 bulk oxide glasses at room temperature, it gave a median 0.8 of the measured value, and 0.65 to 1.1 for eight in ten. About a quarter of those were measured as diffusivities, which we multiplied by our own heat capacities. For 19 oxide and nitride films the median was 0.8 too, but that range was 0.5 to 1.6, and it predicted the changes between one laboratory's films no better than assuming none. In–Zn and In–Ga–Zn oxides read 0.45 to 0.75, and no oxide of Hf or Zr could be checked. Other temperatures are nearly unchecked, and the cold values can be much lower still, as Si₃N₄'s was at 100 K.", "numerical_tests": "In tests on three to fourteen oxide cells each, other k-points, a higher cutoff or HSE06 moved the value at 300 K by under 2%. Twice the atoms moved Al₂O₃'s by 2%, and SiO₂'s by −1 ± 8%. VASP's force constants, with our own sum, agreed within 3% in two cells.", "cautions": ["Some of these results are doubtful; see the notes after them."], "at_300_k_w_per_m_k": 0.888, "its_standard_error_over_the_cells": 0.01, "by_cell_at_300_k_w_per_m_k": {"1": 0.914, "2": 0.836, "3": 0.858, "4": 0.903, "5": 0.888, "6": 0.933}, "thermal_diffusivity_at_300_k_mm2_per_s": 0.357, "by_temperature_w_per_m_k": {"100 K": 0.385, "150 K": 0.563, "200 K": 0.704, "250 K": 0.81, "300 K": 0.888, "400 K": 0.99, "500 K": 1.05, "600 K": 1.09}, "notes_on_the_results": {"cautions": ["In cell 6, some interpolated modes away from Γ are imaginary, and are left out.", "In cell 6, halving or doubling the Gaussian changes the value at 100 K by 10%."]}}, "minimum_thermal_conductivity": {"method": "Cahill and Pohl's formula, for comparison, with the speeds of sound from Voigt's averages of VASP's r²SCAN+rVV10 elastic constants. For those a learned potential proposed how the ions follow a strain.", "known_error": "For about 75 oxides and nitrides, the value at 300 K was a median 1.0 times the measured one, and 0.7 to 1.6 for eight in ten. Such cells' Young's moduli average about a fifth under the measured ones, so the speeds are probably a tenth low.", "longitudinal_and_transverse_speeds_km_per_s": [5.61, 3.03], "at_300_k_w_per_m_k": 1.1, "at_high_temperature_w_per_m_k": 1.2}, "thermodynamics": {"method": "Our harmonic sums over the same r²SCAN+rVV10 modes of our DFT code, at constant volume.", "known_error": "They weren't checked against measurements. They leave out anharmonicity, expansion, the glass transition and the configurational entropy.", "heat_capacity_j_per_g_k": {"100 K": 0.148, "150 K": 0.233, "200 K": 0.304, "250 K": 0.359, "300 K": 0.401, "400 K": 0.457, "500 K": 0.489, "600 K": 0.51}, "vibrational_entropy_at_300_k_j_per_k_and_mole_of_atoms": 17.3, "zero_point_energy_mev_per_atom": 77.1}, "vibrations": {"method": "Our sums over the same harmonic r²SCAN+rVV10 modes and Allen–Feldman diffusivities of our DFT code, with the cells pooled. A participation ratio is 1 where all atoms share a mode's energy equally.", "known_error": "They weren't checked against measurements. In four cells of various glasses, VASP's wavenumbers agreed within about 5 cm⁻¹ (root mean square). So small a cell describes the lowest band poorly, and overstates a localised mode's participation ratio.", "columns": ["per cent of the modes", "their mean diffusivity in mm²/s", "per cent of the conductivity at 300 K", "their mean participation ratio at Γ", "per cent of the infrared intensity at Γ, by the Born charges of every cell"], "by_wavenumber_per_cm": {"0 to 100": [6.9, 0.605, 16.2, 0.19, 0.7], "100 to 200": [15.1, 0.376, 21.4, 0.3, 4.0], "200 to 300": [15.1, 0.343, 18.1, 0.41, 11.0], "300 to 400": [14.5, 0.344, 15.6, 0.41, 16.4], "400 to 500": [13.5, 0.314, 11.6, 0.37, 17.0], "500 to 600": [11.6, 0.282, 7.4, 0.33, 19.8], "600 to 700": [8.8, 0.293, 4.8, 0.29, 15.3], "700 to 800": [7.1, 0.302, 3.2, 0.26, 8.1], "800 to 900": [5.4, 0.234, 1.5, 0.16, 5.5], "900 to 1000": [1.9, 0.149, 0.3, 0.07, 2.1], "1000 to 1100": [0.1, 0.027, 0.0, 0.02, 0.1]}}, "dielectric_response": {"method": "Perturbation theory in r²SCAN+rVV10 by our DFT code, on a shifted 2×2×2 mesh, with the ions' part from the harmonic modes at Γ. One soft mode can dominate that part in a cell, so these are medians over every cell.", "known_error": "These weren't themselves checked against measurements. In 356 oxide cells both constants were a median 2% above those of a method in VASP, whose static constant erred by about 25% against measured oxides. That one was 1.6 to 1.8 times too high for five of nine films with much La or Zr, and only 0.4 to 0.6 of the four highest measured constants, those of Nb₂O₅, SrTa₂O₆, LaLuO₃ and a bismuth borate.", "electronic_dielectric_constant": 4.03, "static_dielectric_constant": 16.6, "mean_born_charges_e": {"Al": 3.1, "Hf": 5.03, "Nb": 5.51, "O": -2.29}}, "run_times": ["r²SCAN+rVV10 relaxation, perturbation theory with a field and Allen–Feldman sums in our DFT code, 6 runs (100 to 103 atoms): 593 to 832 s each on 16 vCPUs (AMD EPYC, Intel Xeon)."]}